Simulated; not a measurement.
{"series": "Ions by the loss of O from GeOClₙ, in the gas", "what_changes": "the number of Cl ligands, n", "about": "These values are gathered from the members' own records, and the series may have further members that aren't given here. A pair of members is compared in the methods that have both. The methods disagree on it if two put it in opposite orders, each by more than any stated margin, and it's otherwise too close to tell if one is within that margin. Signs are counted likewise. A percentage is null where the mean size is within the margin. Agreement between methods doesn't show that they're right.", "quantities": [{"quantity": "the threshold at 0 K of dissociative attachment, with the electron on what is lost, in eV", "methods_and_checks": ["A threshold is the least energy that an electron has to bring for the parts at rest, with no barrier or resonance calculated, and a negative one means that the step gives out energy. Single points in PySCF, in a triple-zeta basis with diffuse functions (quadruple zeta for CCSD(T)), on ωB97X-D3(BJ) structures, with a shared spin–orbit shift and, unless the value is vertical, zero-point energy. A member may never have been made. Each ion has the lowest form that any start reached. Other isomers weren't searched for, and may lie lower. Thresholds of attachment aren't checked against measurements."], "members": [{"member": "e⁻ + GeO → Ge + O⁻", "note": "One determinant may give only part of the spin–orbit lowering of the free Ge, so thresholds that produce it may be too high.", "ωB97M-V": 5.16, "PBE0-D3(BJ)": 5.09, "r²SCAN-D4": 5.26, "B2GP-PLYP-D3(BJ)": 5.42, "CCSD(T)": 5.4}, {"member": "e⁻ + GeOCl → GeCl + O⁻", "ωB97M-V": 2.47, "PBE0-D3(BJ)": 2.61, "r²SCAN-D4": 2.8, "B2GP-PLYP-D3(BJ)": 2.49, "CCSD(T)": 2.67}, {"member": "e⁻ + GeOCl2 → GeCl2 + O⁻", "note": "ωB97M-V is 0.36 eV from CCSD(T) for this value, so the main value is unsure.", "ωB97M-V": 1.68, "PBE0-D3(BJ)": 1.82, "r²SCAN-D4": 1.95, "B2GP-PLYP-D3(BJ)": 1.97, "CCSD(T)": 2.03}], "agreement": {"margin": 0.05, "all methods": {"on_each_member's_sign": {"agree": 3, "disagree": 0}, "on_each_pair's_order": {"agree": 3, "disagree": 0}}, "PBE0-D3(BJ) against ωB97M-V": {"on_each_member's_sign": {"agree": 3, "disagree": 0}, "on_each_pair's_order": {"agree": 3, "disagree": 0}, "mean_difference": 0.07, "mean_absolute_difference_as_percent_of_the_mean_size": 3.8, "mean_absolute_difference_in_changes_between_members_as_percent_of_their_mean_size": 6.0}, "r²SCAN-D4 against ωB97M-V": {"on_each_member's_sign": {"agree": 3, "disagree": 0}, "on_each_pair's_order": {"agree": 3, "disagree": 0}, "mean_difference": 0.233, "mean_absolute_difference_as_percent_of_the_mean_size": 7.5, "mean_absolute_difference_in_changes_between_members_as_percent_of_their_mean_size": 6.6}, "B2GP-PLYP-D3(BJ) against ωB97M-V": {"on_each_member's_sign": {"agree": 3, "disagree": 0}, "on_each_pair's_order": {"agree": 3, "disagree": 0}, "mean_difference": 0.19, "mean_absolute_difference_as_percent_of_the_mean_size": 6.1, "mean_absolute_difference_in_changes_between_members_as_percent_of_their_mean_size": 7.8}, "CCSD(T) against ωB97M-V": {"on_each_member's_sign": {"agree": 3, "disagree": 0}, "on_each_pair's_order": {"agree": 3, "disagree": 0}, "mean_difference": 0.263, "mean_absolute_difference_as_percent_of_the_mean_size": 8.5, "mean_absolute_difference_in_changes_between_members_as_percent_of_their_mean_size": 4.3}}}, {"quantity": "the threshold at 0 K of dissociative ionisation, in eV", "methods_and_checks": ["A threshold is the least energy that an electron has to bring for the parts at rest, with no barrier or resonance calculated, and a negative one means that the step gives out energy. Single points in PySCF, in a triple-zeta basis with diffuse functions (quadruple zeta for CCSD(T)), on ωB97X-D3(BJ) structures, with a shared spin–orbit shift and, unless the value is vertical, zero-point energy. A member may never have been made. Each ion has the lowest form that any start reached. Other isomers weren't searched for, and may lie lower. The check that follows covers only the members that are marked as within it. On 16 measured thresholds of dissociative ionisation (of halomethanes, three hydrides and three carbonyls), ωB97M-V is off by a mean of 0.25 eV (2.1%), which passes the limit of 3% that was set beforehand, as do its trends."], "members": [{"member": "e⁻ + GeO → Ge⁺ + O + 2 e⁻", "ωB97M-V": 14.28, "PBE0-D3(BJ)": 14.29, "r²SCAN-D4": 14.71, "B2GP-PLYP-D3(BJ)": 14.51, "CCSD(T)": 14.59}, {"member": "e⁻ + GeOCl → GeCl⁺ + O + 2 e⁻", "ωB97M-V": 11.25, "PBE0-D3(BJ)": 11.4, "r²SCAN-D4": 11.77, "B2GP-PLYP-D3(BJ)": 11.2, "CCSD(T)": 11.44}, {"member": "e⁻ + GeOCl2 → GeCl2⁺ + O + 2 e⁻", "ωB97M-V": 13.28, "PBE0-D3(BJ)": 13.21, "r²SCAN-D4": 13.43, "B2GP-PLYP-D3(BJ)": 13.43, "CCSD(T)": 13.59}], "agreement": {"margin": 0.05, "all methods": {"on_each_member's_sign": {"agree": 3, "disagree": 0}, "on_each_pair's_order": {"agree": 3, "disagree": 0}}, "PBE0-D3(BJ) against ωB97M-V": {"on_each_member's_sign": {"agree": 3, "disagree": 0}, "on_each_pair's_order": {"agree": 3, "disagree": 0}, "mean_difference": 0.03, "mean_absolute_difference_as_percent_of_the_mean_size": 0.6, "mean_absolute_difference_in_changes_between_members_as_percent_of_their_mean_size": 7.3}, "r²SCAN-D4 against ωB97M-V": {"on_each_member's_sign": {"agree": 3, "disagree": 0}, "on_each_pair's_order": {"agree": 3, "disagree": 0}, "mean_difference": 0.367, "mean_absolute_difference_as_percent_of_the_mean_size": 2.8, "mean_absolute_difference_in_changes_between_members_as_percent_of_their_mean_size": 12.2}, "B2GP-PLYP-D3(BJ) against ωB97M-V": {"on_each_member's_sign": {"agree": 3, "disagree": 0}, "on_each_pair's_order": {"agree": 3, "disagree": 0}, "mean_difference": 0.11, "mean_absolute_difference_as_percent_of_the_mean_size": 1.1, "mean_absolute_difference_in_changes_between_members_as_percent_of_their_mean_size": 9.2}, "CCSD(T) against ωB97M-V": {"on_each_member's_sign": {"agree": 3, "disagree": 0}, "on_each_pair's_order": {"agree": 3, "disagree": 0}, "mean_difference": 0.27, "mean_absolute_difference_as_percent_of_the_mean_size": 2.1, "mean_absolute_difference_in_changes_between_members_as_percent_of_their_mean_size": 4.0}}}, {"quantity": "the threshold at 0 K of dissociative attachment, with the electron on what remains, in eV", "methods_and_checks": ["A threshold is the least energy that an electron has to bring for the parts at rest, with no barrier or resonance calculated, and a negative one means that the step gives out energy. Single points in PySCF, in a triple-zeta basis with diffuse functions (quadruple zeta for CCSD(T)), on ωB97X-D3(BJ) structures, with a shared spin–orbit shift and, unless the value is vertical, zero-point energy. A member may never have been made. Each ion has the lowest form that any start reached. Other isomers weren't searched for, and may lie lower. Thresholds of attachment aren't checked against measurements."], "members": [{"member": "e⁻ + GeO → Ge⁻ + O", "ωB97M-V": 5.47, "PBE0-D3(BJ)": 5.15, "r²SCAN-D4": 5.32, "B2GP-PLYP-D3(BJ)": 5.63, "CCSD(T)": 5.52}, {"member": "e⁻ + GeOCl → GeCl⁻ + O", "ωB97M-V": 2.71, "PBE0-D3(BJ)": 2.65, "r²SCAN-D4": 2.89, "B2GP-PLYP-D3(BJ)": 2.62, "CCSD(T)": 2.77}, {"member": "e⁻ + GeOCl2 → GeCl2⁻ + O", "ωB97M-V": 1.73, "PBE0-D3(BJ)": 1.71, "r²SCAN-D4": 1.92, "B2GP-PLYP-D3(BJ)": 1.92, "CCSD(T)": 1.99}], "agreement": {"margin": 0.05, "all methods": {"on_each_member's_sign": {"agree": 3, "disagree": 0}, "on_each_pair's_order": {"agree": 3, "disagree": 0}}, "PBE0-D3(BJ) against ωB97M-V": {"on_each_member's_sign": {"agree": 3, "disagree": 0}, "on_each_pair's_order": {"agree": 3, "disagree": 0}, "mean_difference": -0.133, "mean_absolute_difference_as_percent_of_the_mean_size": 4.0, "mean_absolute_difference_in_changes_between_members_as_percent_of_their_mean_size": 8.0}, "r²SCAN-D4 against ωB97M-V": {"on_each_member's_sign": {"agree": 3, "disagree": 0}, "on_each_pair's_order": {"agree": 3, "disagree": 0}, "mean_difference": 0.0733, "mean_absolute_difference_as_percent_of_the_mean_size": 5.2, "mean_absolute_difference_in_changes_between_members_as_percent_of_their_mean_size": 9.1}, "B2GP-PLYP-D3(BJ) against ωB97M-V": {"on_each_member's_sign": {"agree": 3, "disagree": 0}, "on_each_pair's_order": {"agree": 3, "disagree": 0}, "mean_difference": 0.0867, "mean_absolute_difference_as_percent_of_the_mean_size": 4.4, "mean_absolute_difference_in_changes_between_members_as_percent_of_their_mean_size": 7.5}, "CCSD(T) against ωB97M-V": {"on_each_member's_sign": {"agree": 3, "disagree": 0}, "on_each_pair's_order": {"agree": 3, "disagree": 0}, "mean_difference": 0.123, "mean_absolute_difference_as_percent_of_the_mean_size": 3.7, "mean_absolute_difference_in_changes_between_members_as_percent_of_their_mean_size": 5.6}}}]}